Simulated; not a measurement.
{"formula": "KFe(SO4)2·H2O", "space_group": "P2_1/m", "property": "magnetocrystalline anisotropy and orbital moments", "method": {"name": "r²SCAN with spin–orbit coupling, in the projected form, by second variation", "program": "dft", "known_error": "On insulators with first-row d³ or high-spin d⁵ ions in our tests, it missed the measured anisotropy by up to 0.35 meV per magnetic atom. On eight of those in the DFT code, second variation missed by up to 0.13 meV, which was half of that crystal's measured value, and gave the wrong sign for one with a tiny anisotropy. r²SCAN has no unique form for spins that can tilt. On 60 random magnets with small cells, in the DFT code but with older PAW data and coarser k-meshes, the spin–orbit part in its multicollinear form, which we trust less, differed from the projected form's by a median of 21%, and had the other sign for 6. In the projected form, second variation came within 10% of self-consistent runs for 56 of the 58 of those that had both."}, "notes": ["These values belong to the calculated collinear order, which may well not be the real one, and another order would have others.", "In the calculated order, spins are opposed in half of the Fe–Fe pairs at 4.78 Å and in all at 5.15 Å. The real crystal's pattern can be another.", "The anisotropy is for 0 K, and includes the dipolar energy. We haven't tested the orbital moments against measurements.", "An element's sites are numbered as they come in the structure.", "The remaining notes are on the crystal's structure and ground state.", "In our tests on oxides, the gap in r²SCAN with a U missed measured ones by 0.5 eV on average, and was about as often too wide as too narrow.", "r²SCAN+U can choose the wrong magnetic order, or give one to a crystal that really has none."], "structure": {"cell": {"a": 7.928, "b": 5.149, "c": 9.082, "beta": 102.76}, "sites": [["K", "2e", 0.0758, 0.25, 0.2151], ["Fe", "2e", 0.5892, 0.25, 0.2255], ["H", "4f", 0.3279, 0.596, 0.5001], ["S", "2e", 0.163, 0.25, 0.6553], ["S", "2e", 0.6567, 0.25, 0.8819], ["O", "2e", 0.2402, 0.25, 0.5226], ["O", "2e", 0.5604, 0.25, 0.0042], ["O", "2e", 0.6096, 0.25, 0.4542], ["O", "2e", 0.8426, 0.25, 0.9362], ["O", "2e", 0.9757, 0.25, 0.6216], ["O", "4f", 0.226, 0.0164, 0.7519], ["O", "4f", 0.3973, 0.5158, 0.2142]], "relaxed_in": "r²SCAN+U (U = 2.5 eV on Fe)", "starting_structure": "a measured one from the Crystallography Open Database"}, "values": {"anisotropy_constant_MJ_per_m3": 0.069, "anisotropy_energy_meV_per_magnetic_atom": 0.078, "easy_axis": "[−0.47 −0.10 1]", "hard_axis": "[0.40 1 0.23]", "direction_is_clear_of_the_known_error": false, "orbital_moments_μB": {"spins along [−0.47 −0.10 1]": {"Fe": 0.016}, "spins along [−0.97 1 −0.46]": {"Fe": 0.014}}}, "ground_state": {"method": "r²SCAN+U", "program": "dft", "energy_above_hull_meV_per_atom": 0, "magnetic_order": "antiferromagnetic"}, "notes_on_the_results": {"notes": ["Spin–orbit coupling is added to the collinear state by second variation. In r²SCAN the spin moments within atomic spheres are Fe ±3.96, O2 ±0.08, O3 ±0.04, O6 ±0.08, O7 ±0.06 μB. This calculation leaves out the U, so its moments and gap differ from the ground state's. Without spin–orbit coupling, and on a rough k-mesh, the gap is about 2.0 eV.", "The easiest direction comes out as [−0.47 −0.10 1]. Spins along [−0.97 1 −0.46] cost 0.078 meV per magnetic atom more, and along [0.40 1 0.23], the hardest, 0.100. The barrier between the first two is K = 0.069 MJ/m³. In our tests on insulators semilocal functionals have missed by as much as this K, so which direction is easiest is in some doubt. The order has less symmetry than the crystal, and these directions are for one of its domains.", "In meV per magnetic atom, the energy along [−0.97 1 −0.46] less that along [−0.47 −0.10 1] is made of +0.075 from spin–orbit coupling in second variation and +0.003 from the dipolar fields between the atoms (without a sample's shape). Half the change in each element's spin–orbit energy is K +0.000, Fe +0.058, H +0.000, S +0.002, O +0.014. That splits what two elements cause together equally between them, and would add up to the first part if second order were exact.", "Orbital moments are means over a site's atoms, projected on orthogonalised (Löwdin) atomic orbitals, in second variation, and positive where parallel to the atom's spin.", "The dipolar part is summed over the spin density of the run without spin–orbit coupling. It leaves out each atom's field on itself, taking an atom to be all the points that lie nearest to it. With touching spheres as the atoms, it would be +0.004 meV per magnetic atom, in place of +0.003.", "In its projected form, r²SCAN sees the spin density only along the direction that is being tested, so a tilt of the spins away from that direction has no exchange field.", "The finest k-mesh has 160 points, with a smearing of 0.05 eV. The directions are compared by their free energies at that smearing. The PAW data and the cutoff, of 594 eV, are the defaults of the DFT code."]}, "run_times": {"this_property": ["r²SCAN single point (60 atoms, 20 k-points, spin-polarised): 24 s on 8 vCPUs (Intel Xeon).", "NumPy and SciPy, dipolar sum over the spin density: 32 s on 8 vCPUs (Intel Xeon).", "r²SCAN single point with force-theorem magnetic anisotropy, continued from the converged state, 2 runs (60 atoms, 20 k-points, spin-polarised): 2.5 min and 9.0 min (160-point k-mesh for the non-self-consistent bands) on 8 vCPUs (Intel Xeon).", "Together these used 1.7 vCPU-hours."]}}